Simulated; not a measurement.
{"formula": "Ca3Au2Bi3", "space_group": "Cmcm", "property": "relaxed structure and formation energy", "method": {"name": "r²SCAN+rVV10", "program": "our DFT code"}, "notes": ["The values with spin–orbit coupling rest on a further run, with no atom moved. All the others leave it out. In our tests on six compounds, our DFT code and VASP differed by 0.01 eV per atom on average in the coupling's effect on the formation energy.", "The hull is built from a list of measured and predicted phases of these elements, in the same method. Most of those were relaxed by a learned potential and then loosely by DFT, which in a few left the potential's cell as it was.", "In our tests the cohesive energies of 22 transition metals missed by 0.4 eV per atom on average, and a compound carries its elements' errors in proportion.", "Without spin–orbit coupling, which lowers free atoms of Tl, Pb, Bi and Po, the cohesive energy is too high.", "The states at the Fermi level are averaged over about 0.1 eV.", "A label such as Ca1 counts that element's sites, in the structure's order.", "The formation energy is relative to fcc Ca, fcc Au and rhombohedral Bi.", "Our list of phases has no other structure of this formula, so none was compared."], "structure": {"cell": {"a": 4.553, "b": 11.875, "c": 16.236}, "sites": [["Ca", "4c", 0, 0.1782, 0.25], ["Ca", "8f", 0, 0.4265, 0.1048], ["Au", "8f", 0, 0.2572, 0.615], ["Bi", "4c", 0, 0.8975, 0.25], ["Bi", "8f", 0, 0.129, 0.0501]], "relaxed_in": "r²SCAN+rVV10", "before_relaxation": {"source": "a calculated one from the Alexandria database", "space_group": "Cmcm", "cell": {"a": 4.635, "b": 11.943, "c": 16.545}, "sites": [["Ca", "4c", 0, 0.1784, 0.25], ["Ca", "8f", 0, 0.4264, 0.1057], ["Au", "8f", 0, 0.2606, 0.6173], ["Bi", "4c", 0, 0.898, 0.25], ["Bi", "8f", 0, 0.13, 0.048]]}}, "values": {"formation_energy_eV_per_atom": -0.733, "energy_above_hull_meV_per_atom": 96, "cohesive_energy_eV_per_atom": 3.47, "band_gap_eV": 0.0, "states_at_fermi_level_per_eV_per_atom": 0.33, "unenhanced_sommerfeld_coefficient_mJ_per_K2_per_mol_of_atoms": 0.77, "density_g_per_cm3": 8.63, "volume_Å3_per_atom": 27.43, "magnetic_order": "none", "formation_energy_with_spin_orbit_eV_per_atom": -0.722, "band_gap_with_spin_orbit_eV": 0.0, "states_at_fermi_level_with_spin_orbit_per_eV_per_atom": 0.27, "dimensions_of_bonding": 3, "is_polar": false, "nearest_neighbours_Å": {"Au–Bi": 2.85, "Ca–Au": 3.16}, "neighbours": {"Ca1": "4 Au at 3.25 Å, 5 Bi (2 at 3.30, 1 at 3.33 and 2 at 3.46 Å) and 2 Ca at 3.78 Å", "Ca2": "3 Au (2 at 3.16 and 1 at 3.76 Å), 7 Bi at 3.29 to 3.64 Å and 2 Ca at 3.78 and 3.83 Å", "Au": "4 Bi (2 at 2.85, 1 at 2.86 and 1 at 3.08 Å) and 5 Ca (2 at 3.16, 2 at 3.25 and 1 at 3.76 Å)", "Bi1": "2 Au at 2.86 Å (100° apart) and 7 Ca (4 at 3.29, 1 at 3.33 and 2 at 3.46 Å)", "Bi2": "3 Au (2 at 2.85 and 1 at 3.08 Å), 6 Ca at 3.30 to 3.64 Å and 1 Bi at 3.47 Å"}, "lowest_mixture_of_other_formulas": [{"formula": "CaAuBi", "space_group": "F-43m", "share_of_atoms": 0.75, "formation_energy_eV_per_atom": -0.794, "structure_is_from": "the Materials Project"}, {"formula": "Ca11Bi10", "space_group": "I4/mmm", "share_of_atoms": 0.219, "formation_energy_eV_per_atom": -0.98, "structure_is_from": "the Materials Project"}, {"formula": "CaBi2", "space_group": "Cmcm", "share_of_atoms": 0.031, "formation_energy_eV_per_atom": -0.641, "structure_is_from": "the Materials Project"}], "energy_above_that_mixture_meV_per_atom": 96}, "notes_on_the_results": {"notes": ["DFT reaches this structure both by itself and after a learned potential has taken the relaxation's first steps. No distortion of lower symmetry was looked for, except any that an order of spins or orbitals brings, so the crystal may be unstable against one.", "No moments survive from a start with parallel spins."], "on_the_method": {"known_error": "On compounds with a large volume per atom in our tests, it missed measured formation enthalpies by 0.06 eV per atom and volumes by 1.7% on average. Its competing phases and elements may have used any of our builds. Put on one zero, their energies agreed within 0.13 meV per atom in nine of ten, but about one magnetic run in fifty ended in another state."}}, "run_times": {"relaxation_and_ground_state": ["The learned potential PET-MAD, first guess at the structure, which DFT may not use (16 atoms): 16 s on 4 vCPUs (Intel Xeon).", "Our DFT code, r²SCAN+rVV10 single point, 2 runs (16 atoms, 24 k-points, spin-polarised): 41 s each on 4 vCPUs (Intel Xeon).", "Our DFT code, r²SCAN+rVV10 single point, 3 runs (16 atoms): from 8 s (96 k-points, light settings) to 31 s (216 k-points) on 16 vCPUs (Intel Xeon), summing to 60 s.", "Our DFT code, r²SCAN+rVV10 relaxation, 2 runs (16 atoms): 13 s (40 k-points, 5 steps) and 35 s (96 k-points, 7 steps) on 16 vCPUs (Intel Xeon).", "Our DFT code, r²SCAN+rVV10 single point with band energies (16 atoms, 120 k-points, bands at 112 k-points): 58 s on 16 vCPUs (Intel Xeon).", "Our DFT code, r²SCAN+rVV10 single point with density of states (16 atoms, 54 k-points, 432-point k-mesh for the density of states): 16 s on 16 vCPUs (AMD EPYC).", "Our DFT code, r²SCAN+rVV10+SOC single point with density of states (16 atoms, 54 k-points, 432-point k-mesh for the density of states): 1.9 min on 16 vCPUs (Intel Xeon).", "Together these used 86 vCPU-minutes."]}}